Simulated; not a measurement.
{"formula": "Ca6P3N", "space_group": "R-3", "property": "lattice thermal conductivity", "of": {"temperature_K": 300}, "method": {"name": "the phonons' Boltzmann equation with three-phonon, four-phonon and isotope scattering, and wave-like tunnelling between branches, on forces from r²SCAN+rVV10", "program": "The DFT code, phono3py 4.13 and FourPhonon 1.3, with our own scripts for the force constants", "known_error": "In our test of r²SCAN near 300 K on 44 crystals that are bonded in three dimensions, it lay typically 13% above single crystals' measured values and 50% above polycrystals', and one in ten was off by a factor of 2."}, "notes": ["The crystal is taken as perfectly ordered, and any mixing of its elements on one kind of site, as in a solid solution, would usually lower the conductivity, and greatly if their masses differ widely.", "The conductivity is a mean over directions, for the perfect lattice as it is at 0 K, whether or not that survives to this temperature.", "The force constants were fitted to the forces in 70 randomly displaced supercells, with Born charges found by perturbation theory with r²SCAN.", "The strongest bonds set the cubic forces' share, which says little of a loosely held atom.", "The carriers' medians are weighted by the heat that each mode carries, and that of the free path needn't be the product of the other two. These medians follow whichever modes still carry the heat, so more scattering can raise them.", "Branches are counted from the lowest at each wavevector.", "The phonons' mesh has 375 wavevectors, and a listed mode's share of the heat is that of all its equivalent wavevectors together. The modes nearest Γ also stand for the longer waves that the mesh misses, so their shares, and those of the lowest frequencies, depend on the mesh.", "Tunnelling between branches is in the conductivity, and is left out of the shares of the heat and of the medians.", "An element's sites are numbered in the order in which the structure lists them.", "Wavevectors q are in the reciprocal axes of the conventional cell.", "The remaining notes are on the crystal's structure and ground state.", "The gap in r²SCAN+rVV10 is typically 20 to 30% too narrow, by our tests."], "structure": {"cell": {"a": 11.776, "c": 12.91}, "sites": [["Ca", "18f", 0.0298, 0.1842, 0.3942], ["Ca", "18f", 0.0313, 0.1975, 0.9016], ["P", "18f", 0.0462, 0.2708, 0.6912], ["N", "3a", 0, 0, 0], ["N", "3b", 0, 0, 0.5]], "relaxed_in": "r²SCAN+rVV10", "starting_structure": "a calculated one from the Alexandria database"}, "values": {"conductivity_W_per_m_K": 3.7, "conductivity_by_axis_W_per_m_K": {"a": 3.9, "b": 3.9, "c": 3.5}, "isotopically_pure_conductivity_W_per_m_K": 3.8, "conductivity_in_100_nm_grains_W_per_m_K": 2.5, "frequency_below_which_heat_is_carried_in_100_nm_grains_cm-1": {"50%": 62, "90%": 167}, "percent_of_heat_by_the_lowest_three_branches_in_100_nm_grains": 58, "lattice_thermal_diffusivity_mm2_per_s": 2.6, "isochoric_heat_capacity_MJ_per_m3_K": 1.45, "heat_carriers": {"median_free_path_nm": 48, "median_speed_km_per_s": 2.9, "median_lifetime_ps": 16, "percent_of_heat_capacity_that_carries_half_the_heat": 0.7}, "frequency_below_which_heat_is_carried_cm-1": {"50%": 47, "90%": 134}, "percent_of_heat_by_frequency_cm-1": {"0 to 20": 6, "20 to 40": 25, "40 to 60": 33, "60 to 80": 12, "80 to 100": 6, "100 to 120": 5, "120 to 140": 3, "140 to 160": 2, "160 to 180": 2, "180 to 200": 1, "over 200": 4}, "percent_of_heat_by_branch": {"1": 18, "2": 30, "3": 24, "4": 4, "5": 3, "6": 2, "7 to 60": 18}, "modes_that_carry_the_most_heat": [{"branch": 3, "at": "q = (1/5, 0, 0)", "equivalent_wavevectors": 6, "frequency_cm-1": 41, "speed_km_per_s": 6.0, "lifetime_ps": 26, "percent_of_heat": 7.2}, {"branch": 2, "at": "q = (1/5, 0, 0)", "equivalent_wavevectors": 6, "frequency_cm-1": 24, "speed_km_per_s": 3.7, "lifetime_ps": 63, "percent_of_heat": 6.4}, {"branch": 3, "at": "q = (0, 1/5, 1/5)", "equivalent_wavevectors": 6, "frequency_cm-1": 50, "speed_km_per_s": 5.9, "lifetime_ps": 22, "percent_of_heat": 4.5}, {"branch": 2, "at": "q = (1/5, 0, 1/5)", "equivalent_wavevectors": 6, "frequency_cm-1": 29, "speed_km_per_s": 3.7, "lifetime_ps": 42, "percent_of_heat": 3.5}, {"branch": 3, "at": "q = (1/5, 0, 1/5)", "equivalent_wavevectors": 6, "frequency_cm-1": 47, "speed_km_per_s": 5.5, "lifetime_ps": 18, "percent_of_heat": 3.4}, {"branch": 3, "at": "q = (0, 0, 1/5)", "equivalent_wavevectors": 2, "frequency_cm-1": 23, "speed_km_per_s": 4.5, "lifetime_ps": 56, "percent_of_heat": 2.3}, {"branch": 1, "at": "q = (1/5, 0, 0)", "equivalent_wavevectors": 6, "frequency_cm-1": 17, "speed_km_per_s": 2.7, "lifetime_ps": 38, "percent_of_heat": 2.1}, {"branch": 1, "at": "q = (1/5, 0, 1/5)", "equivalent_wavevectors": 6, "frequency_cm-1": 20, "speed_km_per_s": 2.7, "lifetime_ps": 41, "percent_of_heat": 1.8}], "heat_capacity_weighted_anharmonic_linewidth_percent_of_frequency": 1.9, "cubic_forces_at_classical_thermal_displacements_percent_of_harmonic": 17, "four_phonon_percent_of_heat_carrying_phonons_scattering": 5, "tunnelling_percent_of_conductivity": 11}, "ground_state": {"method": "r²SCAN+rVV10", "program": "dft", "energy_above_hull_meV_per_atom": 72, "magnetic_order": "none"}, "notes_on_the_results": {"notes": ["The conductivity would be 5% higher without four-phonon scattering, and 1% lower in the relaxation-time approximation.", "Our own correction for the longest sound waves, which phono3py's mesh samples poorly, gives 13% of the conductivity.", "The grains' walls are taken to scatter every phonon. The conductivity in grains includes 0.41 W/(m K) of tunnelling, which was calculated again with the walls' scattering added to the modes' widths.", "Tunnelling isn't calculated again for the mean values without four-phonon scattering and with one isotope of each element, but is held at 0.41 W/(m K).", "By the fitted force constants, the lowest optical mode at Γ is 66 cm⁻¹, with 69% of its kinetic energy on Ca (48% on Ca1 and 22% on Ca2) and 29% on P; and the lowest mode of the waves that double the cell, at q = (0, 0, 3/2), is 48 cm⁻¹, with 62% of its kinetic energy on Ca (35% on Ca2 and 26% on Ca1) and 37% on P. A mode can be low because its atoms are heavy, so these shares needn't show which atom is held most loosely.", "A separate calculation of its harmonic spectrum, by frozen waves, found no imaginary mode at its own wavevectors."]}, "run_times": {"this_property": ["Drawing of randomly displaced supercells: 2 s on 4 vCPUs (AMD EPYC).", "r²SCAN+rVV10 single point, 74 runs: from 9 s (60 atoms, 4 k-points) to 76 s (100 atoms, 12 k-points) on 16 vCPUs (AMD EPYC), summing to 26 min.", "r²SCAN DFPT permittivity and Born charges with their ground state (20 atoms, 54 k-points, further k-points of its own for the field's response): 26 s on 16 vCPUs (AMD EPYC).", "phono3py and FourPhonon, phonon Boltzmann transport with three-phonon scattering and randomly sampled four-phonon processes, after a fit of force constants to given forces (20 atoms, 375 three-phonon q-points): 4.4 min on 16 vCPUs (AMD EPYC).", "Together these used 8.3 vCPU-hours."]}}